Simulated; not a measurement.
{"material": "amorphous Al₄₉Si₃₃B₁₈ oxynitride with 39% N", "family": "silicate glasses and oxynitrides", "design": {"base": "Al", "second": "Si", "second_percent": 33, "third": "B", "third_percent": 18, "fourth": null, "fourth_percent": 0, "nitrogen": 39}, "nominal_atomic_percent": {"Al": 20.47, "B": 7.52, "N": 22.7, "O": 35.51, "Si": 13.79}, "method": "One cell of this glass, which learned potentials quenched from the melt and DFT then relaxed. One cell's values scatter about the glass's. Springs kept the hot anions from pairing. So fast a quench leaves more disorder than a real glass has, and the composition may really crystallise or unmix. VASP then calculated the cells in r²SCAN+rVV10 at one k-point, without spin. A cell counts as relaxed if no force is over 0.15 eV/Å. A learned potential proposes how the ions follow a strain or a field, and directions in which it slides are pinned. That can leave one cell's modulus a fifth too high. The moduli are Voigt's averages, an upper bound. Neighbours are counted within 1.32 times the cation's usual distance to its three nearest anions, and their means are over the cations. The mean bond length averages each kind of bond's median. The formation energy is from the elements' crystals and molecules, whose runs had their own cutoff and k-meshes, with no correction. The electrons' responses are plain r²SCAN's. The spectrum is of independent electrons on a finer mesh, with the empty bands raised by HSE06's shift. Tauc's line is fitted where α is 30,000 to 200,000 per cm, and no gap is given where it ends well below the cells' lowest transitions. The index is at 633 nm, from ε∞ in a finite field, with that spectrum's dispersion.", "check_against_measurements": {"summary": "Against measurements on dense films and bulk glasses of oxides and oxynitrides, this method's mean error, and its root-mean-square error in a change, were: density 1% low and 5% (45 cases); Young's modulus 18% low and 21% (29 cases); index 1% high and 3% (34 cases); dielectric constant κ 3% low and 37% (76 cases); Tauc gap 13% low and 23% (31 cases, and 1 with no value). Over amorphous materials of all sorts, they were 1% high and 2% for 50 bond lengths, and 1% high and 13% for 53 coordination numbers. No formation energy or thermal conductivity was compared.", "properties": {"density": {"bar": "met", "least_change_taken_as_resolved": "12%"}, "Young's modulus": {"bar": "missed, with an error in a change of 21% (23% among films), against a bar of 11% and 64% for predicting no change", "least_change_taken_as_resolved": "26%"}, "refractive index": {"bar": "missed, with an error in a change of 4.1% among films, against a bar of 3.5% and 19% for predicting no change", "least_change_taken_as_resolved": "7%"}, "dielectric constant κ": {"bar": "missed, with an error in a change of 37% (45% among films), against a bar of 15% and 90% for predicting no change", "least_change_taken_as_resolved": "57%"}, "Tauc gap": {"bar": "missed, with an error in a change of 23%, against a bar of 9% and 39% for predicting no change", "least_change_taken_as_resolved": "26%"}, "mean bond length": {"bar": "missed, with an error in a change of 2.7% among films, against a bar of 2% and 22% for predicting no change", "least_change_taken_as_resolved": "4%"}, "mean coordination number": {"bar": "missed, with an error in a change of 13% (15% among films), against a bar of 10% and 69% for predicting no change", "least_change_taken_as_resolved": "17%"}}}, "caution": "Some of these results are doubtful; see the notes after them.", "atoms_in_the_cell": {"Al": 21, "B": 8, "N": 23, "O": 37, "Si": 14}, "density_g_per_cm3": 2.951, "youngs_modulus_gpa": 170.479, "mean_coordination": 4.023, "mean_bond_length_angstrom": 1.741, "formation_energy_ev_per_atom": -2.228, "static_dielectric_constant": 8.198, "refractive_index": 1.798, "tauc_gap_ev": 5.25, "bulk_modulus_gpa": 128.115, "shear_modulus_gpa": 66.686, "electronic_dielectric_constant": 3.167, "hse06_gap_between_levels_at_gamma_ev": 4.396, "failures": [], "structure_from_the_learned_potential": {"cubic_cell_side_angstrom": 10.355, "positions_angstrom": {"Al": [[1.222, 1.447, 0.802], [2.144, 9.012, 2.235], [3.576, 9.778, 9.643], [4.904, 2.34, 4.182], [1.653, 1.316, 4.133], [4.653, 10.147, 2.158], [7.142, 6.749, 3.567], [8.146, 6.353, 0.529], [4.207, 3.797, 6.913], [6.07, 5.629, 8.513], [5.219, 5.461, 0.866], [10.264, 7.715, 2.896], [6.501, 1.892, 10.125], [4.851, 8.451, 7.751], [9.313, 6.34, 7.858], [7.551, 3.651, 7.573], [9.44, 9.193, 0.343], [8.016, 3.097, 4.214], [0.74, 7.934, 6.642], [7.161, 1.077, 5.715], [5.194, 5.066, 4.018]], "B": [[6.518, 9.623, 9.121], [7.073, 8.95, 1.305], [10.252, 10.201, 2.602], [4.154, 1.385, 8.537], [6.296, 3.103, 2.031], [2.285, 4.278, 3.903], [6.189, 6.351, 6.126], [2.289, 6.767, 4.511]], "N": [[8.643, 4.579, 0.94], [5.603, 6.842, 7.217], [7.897, 8.17, 0.658], [1.815, 7.273, 3.088], [5.385, 1.157, 5.502], [6.66, 5.718, 5.047], [4.105, 0.07, 7.866], [8.028, 1.125, 3.969], [9.546, 9.665, 8.954], [9.185, 0.104, 1.684], [4.575, 1.397, 9.982], [0.735, 5.311, 1.483], [9.99, 9.325, 3.808], [7.14, 2.102, 1.473], [8.853, 6.525, 2.763], [6.444, 9.923, 1.977], [9.266, 7.821, 6.871], [1.8, 5.326, 4.739], [8.443, 10.278, 6.258], [5.257, 3.621, 1.074], [6.28, 3.426, 3.453], [1.276, 0.415, 2.485], [8.279, 2.716, 6.166]], "O": [[3.409, 9.493, 1.04], [3.857, 9.181, 3.409], [0.528, 3.608, 6.347], [4.316, 1.538, 2.484], [2.816, 0.702, 5.253], [3.33, 7.962, 8.874], [9.587, 6.58, 9.697], [7.076, 0.405, 9.485], [3.737, 2.418, 7.82], [7.913, 5.32, 7.919], [6.232, 8.189, 4.107], [6.576, 5.994, 10.181], [5.828, 4.012, 7.656], [1.684, 0.313, 9.705], [1.72, 5.979, 9.461], [2.059, 2.965, 3.915], [0.082, 1.302, 5.109], [10.219, 4.171, 9.244], [3.979, 6.707, 4.436], [0.58, 6.062, 7.138], [3.399, 6.463, 0.952], [10.064, 2.207, 0.456], [0.5, 8.454, 1.298], [2.863, 4.851, 7.152], [5.353, 9.021, 9.539], [4.459, 8.952, 5.945], [3.106, 4.785, 2.824], [4.373, 3.801, 5.108], [1.961, 7.681, 5.476], [7.024, 8.95, 8.021], [7.822, 2.914, 9.234], [1.307, 9.443, 7.349], [0.161, 1.504, 7.755], [2.482, 2.654, 0.864], [5.835, 5.994, 2.492], [4.417, 5.501, 9.382], [9.393, 3.889, 3.525]], "Si": [[8.612, 9.185, 7.556], [7.749, 0.753, 2.291], [4.046, 2.413, 0.947], [9.134, 3.348, 10.223], [9.231, 0.082, 4.786], [4.666, 8.198, 4.454], [3.196, 6.514, 9.601], [1.474, 4.926, 6.376], [9.518, 4.965, 2.339], [2.228, 5.955, 2.059], [4.074, 0.269, 6.142], [0.608, 0.058, 8.424], [10.01, 2.281, 6.44], [0.377, 5.439, 10.146]]}}, "structure_relaxed_by_dft": {"cubic_cell_side_angstrom": 10.333, "positions_angstrom": {"Al": [[1.227, 1.445, 0.795], [2.149, 8.991, 2.241], [3.552, 9.73, 9.607], [4.872, 2.344, 4.175], [1.652, 1.311, 4.12], [4.631, 10.131, 2.134], [7.138, 6.723, 3.565], [8.131, 6.339, 0.536], [4.188, 3.781, 6.909], [6.062, 5.6, 8.495], [5.21, 5.451, 0.86], [10.249, 7.69, 2.907], [6.471, 1.912, 10.11], [4.896, 8.434, 7.733], [9.297, 6.32, 7.85], [7.539, 3.638, 7.551], [9.409, 9.166, 0.342], [7.986, 3.097, 4.205], [0.733, 7.915, 6.636], [7.145, 1.084, 5.699], [5.153, 5.07, 4.004]], "B": [[6.489, 9.613, 9.125], [7.043, 8.931, 1.305], [10.241, 10.165, 2.573], [4.134, 1.384, 8.529], [6.289, 3.097, 2.033], [2.298, 4.265, 3.913], [6.202, 6.328, 6.112], [2.288, 6.759, 4.507]], "N": [[8.647, 4.569, 0.93], [5.599, 6.81, 7.199], [7.86, 8.152, 0.649], [1.821, 7.262, 3.079], [5.372, 1.164, 5.493], [6.652, 5.686, 5.031], [4.108, 0.068, 7.854], [8.012, 1.13, 3.959], [9.503, 9.644, 8.93], [9.164, 0.103, 1.678], [4.555, 1.396, 9.973], [0.752, 5.283, 1.484], [9.973, 9.305, 3.794], [7.145, 2.114, 1.467], [8.842, 6.501, 2.757], [6.42, 9.916, 1.967], [9.231, 7.801, 6.861], [1.799, 5.318, 4.735], [8.419, 10.258, 6.24], [5.252, 3.615, 1.066], [6.253, 3.417, 3.453], [1.278, 0.42, 2.473], [8.266, 2.717, 6.141]], "O": [[3.389, 9.461, 1.027], [3.852, 9.157, 3.395], [0.544, 3.599, 6.336], [4.296, 1.541, 2.48], [2.806, 0.694, 5.243], [3.327, 7.938, 8.835], [9.568, 6.566, 9.681], [7.047, 0.423, 9.472], [3.686, 2.409, 7.81], [7.896, 5.305, 7.9], [6.241, 8.173, 4.097], [6.573, 5.964, 10.155], [5.813, 3.98, 7.639], [1.674, 0.313, 9.681], [1.714, 5.958, 9.444], [2.061, 2.954, 3.899], [0.086, 1.3, 5.093], [10.19, 4.155, 9.209], [3.983, 6.694, 4.438], [0.581, 6.06, 7.121], [3.403, 6.442, 0.94], [10.046, 2.187, 0.438], [0.484, 8.452, 1.311], [2.866, 4.86, 7.158], [5.336, 8.992, 9.548], [4.464, 8.937, 5.932], [3.138, 4.789, 2.84], [4.338, 3.804, 5.107], [1.951, 7.678, 5.466], [6.967, 8.952, 7.991], [7.799, 2.908, 9.207], [1.293, 9.429, 7.332], [0.145, 1.507, 7.739], [2.467, 2.672, 0.857], [5.825, 5.989, 2.481], [4.414, 5.472, 9.356], [9.379, 3.858, 3.514]], "Si": [[8.571, 9.163, 7.531], [7.736, 0.758, 2.28], [4.031, 2.426, 0.945], [9.11, 3.327, 10.194], [9.211, 0.078, 4.772], [4.671, 8.187, 4.445], [3.191, 6.488, 9.56], [1.479, 4.923, 6.371], [9.514, 4.944, 2.335], [2.237, 5.943, 2.057], [4.067, 0.27, 6.136], [0.589, 0.063, 8.408], [9.987, 2.282, 6.417], [0.372, 5.411, 10.131]]}}, "notes_on_the_results": {"known_limit": "Over the 6 cells of amorphous Al₄₉Si₃₃B₁₈ oxynitride with 39% N, 7 of the 46 B atoms have only two neighbours. The learned potential's fast quench often leaves such atoms, so boron's coordination here, and the properties that depend on it, needn't be a real glass's."}, "run_times": ["melt and quench on the learned potential PET-MAD-S 1.6 (with VASP's single points, to correct its pressure), 6 runs (98 to 103 atoms): 6,692 to 10,998 s each on 4 vCPUs (AMD EPYC).", "r²SCAN+rVV10 relaxation in VASP, 6 runs (98 to 103 atoms): 268 to 531 s each on 16 vCPUs (AMD EPYC).", "r²SCAN response to a field in VASP, 4 runs (98 to 103 atoms): 541 to 1,052 s each on 16 vCPUs (AMD EPYC, Intel Xeon).", "r²SCAN+rVV10 force constants in VASP, 4 runs (98 to 103 atoms): 542 to 632 s each on 16 vCPUs (AMD EPYC).", "r²SCAN+rVV10 elastic constants in VASP, 6 runs (98 to 103 atoms): 479 to 754 s each on 16 vCPUs (AMD EPYC, Intel Xeon).", "HSE06 levels in VASP, 4 runs (98 to 103 atoms): 77 to 130 s each on 16 vCPUs (AMD EPYC, Intel Xeon).", "r²SCAN optical spectrum in VASP, 4 runs (98 to 103 atoms): 243 to 653 s each on 16 vCPUs (AMD EPYC)."]}